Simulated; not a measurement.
{"formula": "Y7FeI12", "space_group": "R-3", "property": "band gap and magnetic moments under pressure", "method": {"name": "r²SCAN+rVV10, from cells of slightly less and more volume with the shape and atoms relaxed, at 0 K", "program": "dft", "known_error": "In our tests of r²SCAN on nine mostly stiff crystals without moments, the gap's dE/d ln V was on average 1.0 eV from the measured one and its dE/dP 7 meV per GPa, though a soft crystal's error per GPa can be many times that, and those tests say nothing of a magnet's slopes."}, "notes": ["The slopes leave out spin–orbit coupling, which can change them.", "The remaining notes are on the crystal's structure and ground state.", "Without a U, the gap in r²SCAN+rVV10 of a compound with moments on an open d shell can be several times too narrow.", "r²SCAN+rVV10 can choose the wrong magnetic order, or give one to a crystal that really has none."], "caution": "Some of these results are doubtful; see the notes after them.", "structure": {"cell": {"a": 15.367, "c": 10.674}, "sites": [["Y", "3a", 0, 0, 0], ["Y", "18f", 0.0435, 0.1569, 0.363], ["Fe", "3b", 0, 0, 0.5], ["I", "18f", 0.0165, 0.5871, 0.161], ["I", "18f", 0.0509, 0.1814, 0.8384]], "relaxed_in": "r²SCAN+rVV10", "starting_structure": "a calculated one from the Materials Project"}, "values": {"gap_slope_with_pressure_meV_per_GPa": -100, "gap_slope_with_log_volume_eV": 2.18, "least_direct_gap_slope_with_log_volume_eV": null, "log_moment_slope_with_log_volume": 0.82, "hydrostatic_bulk_modulus_GPa": 21.7}, "ground_state": {"method": "r²SCAN+rVV10", "program": "dft", "energy_above_hull_meV_per_atom": 0, "band_gap_eV": 0.15, "band_gap_with_spin_orbit_eV": 0.15, "magnetic_order": "ferrimagnetic", "kind_of_order_is_decided_in_this_method": false}, "notes_on_the_results": {"notes": ["With 1% less and more volume (steps of 0.01 in ln V), and the shape and atoms relaxed, in the same magnetic order, the pressure changes by +0.22 and −0.21 GPa, which is a bulk modulus of 21.7 GPa. Each 1% of volume changes a by 0.32% and c by 0.36%.", "The r²SCAN+rVV10 gap changes by −22 meV when squeezed and by +22 meV when stretched, so dE/d ln V is 2.18 eV and dE/dP is −100.2 meV per GPa.", "The least direct gap changes by −21 meV when squeezed and by +16 meV when stretched. Those make no single slope. The squeezed side alone gives a dE/d ln V of 2.12 eV and the stretched side 1.60, and neither counts as a result.", "The integral of the spin density's size, which is 0.13 μB per atom, changes by −0.83% when squeezed and by +0.82% when stretched, so d ln m/d ln V is 0.82. The net moment changes by +0.002 and −0.001 μB per formula unit.", "The remaining notes are on the crystal's structure and ground state.", "The magnetic order is undecided, since the lowest states are too close to rank with confidence.", "The gap depends on the order: in r²SCAN+rVV10 and on the same k-points, another state, with opposed spins and no net moment, has a gap that is 0.08 eV wider.", "A distortion to a lower symmetry strains the crystal by up to 0.4% and shifts atoms by up to 0.08 Å, which is averaged out in the structure that is given.", "The ground state's band edges weren't searched for again with spin–orbit coupling, so its gap with that may be too wide."]}, "run_times": {"this_property": ["r²SCAN+rVV10 relaxation in a fixed cell, 11 runs (40 atoms, 32 k-points, spin-polarised): from 2.3 min (1 step) to 11 min (5 steps) on 16 vCPUs (AMD EPYC), summing to 86 min.", "r²SCAN+rVV10 single point, 3 runs (20 atoms, 4×4×4 k-mesh, spin-polarised): 76 to 84 s each on 16 vCPUs (AMD EPYC), summing to 4.0 min.", "r²SCAN+rVV10 single point with band energies, 3 runs (20 atoms, 4×4×4 k-mesh, bands at 128 k-points, spin-polarised): 1.9 to 2.8 min each on 16 vCPUs (AMD EPYC), summing to 7.4 min.", "Together these used 26 vCPU-hours."]}}